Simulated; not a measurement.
{"formula": "K2AlF5", "space_group": "P4/mmm", "property": "surface energy and band edges", "of": {"face": "(1 1 0)", "termination": "half a plane of K, with F at 0.30 Å beneath it as cut"}, "method": {"name": "r²SCAN on a slab, with HSE06 for the band edges that are marked so", "program": "dft", "known_error": "In our tests on ten faces, ionisation energies were on average 0.4 eV off in HSE06 and 0.8 in r²SCAN, and up to 1.1 and 1.7 too low (MgO), and seven faces' affinities 0.3 and 0.4 eV off on average, and up to 0.9 and 1.2; the surface energy is untested."}, "notes": ["The cut leaves half of one plane on each side, and a face that ends in a whole plane can have very different values.", "The cut breaks 32.5 K–F (2.80 to 2.95 Å) bonds per nm², for the two new faces together.", "The slab is bare and stoichiometric. A learned potential (PET-OMat) chose its cut and starting positions, from which r²SCAN relaxed it, with its middle held. A reconstruction may have been missed.", "The remaining notes are on the crystal's structure and ground state.", "A real form can lie above another if it is made at high pressure or temperature. DFT can also misrank two forms, as r²SCAN puts rutile above anatase, and hcp Co above bcc.", "The gap of a halide in r²SCAN is typically 25 to 35% too narrow, by our tests."], "caution": "Some of these results are doubtful; see the notes after them.", "values": {"surface_energy_J_per_m2": 0.41, "ionisation_energy_eV": 5.95, "electron_affinity_eV": -1.5, "ionisation_energy_hse06_eV": 7.06, "electron_affinity_hse06_eV": -1.6, "tensile_surface_stress_averaged_over_directions_N_per_m": -0.1, "outer_atoms_move_out_from_slab_middle_A": {"K": -0.18}}, "structure": {"cell": {"a": 5.901, "c": 3.69}, "sites": [["K", "2e", 0, 0.5, 0.5], ["Al", "1a", 0, 0, 0], ["F", "1b", 0, 0, 0.5], ["F", "4j", 0.2142, 0.2142, 0]], "relaxed_in": "r²SCAN", "starting_structure": "a measured one from the Crystallography Open Database", "slab": {"atoms": 80, "thickness_A": 20.9, "surface_cell": {"a": 7.38, "b": 8.34, "gamma": 90.0}}}, "ground_state": {"method": "r²SCAN", "program": "dft", "energy_above_hull_meV_per_atom": 10, "magnetic_order": "none"}, "notes_on_the_results": {"notes": ["The slab's lowest empty level lies 1.6 eV below the crystal's conduction band. It isn't counted as a state of the face, since it is bound by under 0.7 eV, if at all, and so probably spreads into the vacuum.", "The gap is wider than any in our tests, so the band edges may be off by more than in those.", "The remaining notes are on the crystal's structure and ground state.", "The crystal lies 10 meV per atom above another structure of this formula, one built by analogy with a form of K₂FeF₅, in space group Pnma."]}, "run_times": {"this_property": ["The learned potential PET-OMat, first guess at the structure, which DFT may not use (8 atoms): 17 s on 4 vCPUs (Intel Xeon).", "The learned potential PET-OMat, screening and relaxations of candidate slabs, 3 runs (at most 128 atoms): from 73 s (1 face) to 14 min (12 faces) on 16 vCPUs (AMD EPYC), summing to 17 min.", "r²SCAN relaxation in a fixed cell, 8 runs (cell with vacuum): from 14 s (32 atoms, 9 k-points, 5 steps) to 47 s (48 atoms, 9 k-points, 6 steps) on 16 vCPUs, summing to 3.5 min.", "r²SCAN single point, 9 runs: from 6 s (8 atoms, 96 k-points) to 33 s (48 atoms, 9 k-points, cell with vacuum) on 4 vCPUs (AMD EPYC), summing to 2.9 min.", "r²SCAN single point, 8 runs (cell with vacuum): from 8 s (64 atoms, 9 k-points) to 40 s (96 atoms, 8 k-points) on 16 vCPUs, summing to 2.6 min.", "r²SCAN single point with band energies, 4 runs (cell with vacuum): from 31 s (64 atoms, 9 k-points, bands at 13 k-points) to 76 s (96 atoms, 8 k-points, bands at 18 k-points) on 16 vCPUs (AMD EPYC), summing to 3.1 min.", "r²SCAN single point with band energies (8 atoms, 54 k-points, bands at 1 k-point): 4 s on 4 vCPUs (AMD EPYC).", "HSE06 single point with band energies (8 atoms, 54 k-points, bands at 3 k-points): 6 s on 16 vCPUs (Intel Xeon).", "HSE06 single point, 4 runs (cell with vacuum): from 23 s (32 atoms, 6 k-points) to 63 s (48 atoms, 4 k-points) on 16 vCPUs (AMD EPYC), summing to 3.1 min.", "Together these used 8.1 vCPU-hours.", "These runs were for 4 cuts of its faces together."]}}